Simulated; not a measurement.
{"series": "Single H atoms in oxygen vacancies in amorphous In–Mg oxide (In:Mg = 5:1)", "what_changes": "the site, named by the metals about the O that was taken out", "about": "These values are gathered from the members' own records, and the series may have further members that aren't given here. A pair of members is compared in the methods that have both. The methods disagree on it if two put it in opposite orders, each by more than any stated margin, and it's otherwise too close to tell if one is within that margin. Signs are counted likewise. A percentage is null where the mean size is within the margin. Agreement between methods doesn't show that they're right.", "quantities": [{"quantity": "the level (+1/−1) from the conduction edge, in eV", "methods_and_checks": ["Plane-wave PAW DFT, in periodic amorphous cells of 52 to 72 metal atoms that a learned potential quenched and r²SCAN relaxed. r²SCAN found the structures, and the hybrids are single points there. DD-PBE0 has 1/ε∞ of exact exchange, and HISS is a double range-separated hybrid. \"HSE06, relaxed\" is no single point, but has each structure converged again in HSE06. At each charge DFT relaxed starting structures about the site, and for a full shell that stayed there a learned potential proposed more. The lowest form at the site was taken, which needn't be the lowest in the cell. Where hops were searched, it then settled, step by step, into any lower minimum that it reaches with its electrons kept, either over less than 0.2 eV or, if that minimum is no hop away, by a way no higher than its lowest hop. Values are for the settled form unless they say otherwise. Only forms with the H on metal were searched, and a hydroxyl beside trapped electrons may lie lower, as one did by 1.1 eV in r²SCAN in a cell of amorphous SnO₂. Further electrons count as the defect's if a metal within 4.2 Å of the H has a good share of them, so their trap may be a new bond beside it. Some starts at −1 moved metals, an O or the H by 1 to 3 Å to make room for one, and how fast such a form arises is unknown. The learned potential followed up only the first round of those starts, and only where that gave a new or lower form. A formation energy has the Fermi level at the conduction edge, counts O from ½O₂ and H from ½H₂ at rest, and has Kumagai and Oba's correction for a charge's images. A level (q/q′) is the Fermi level at which those charges tie. Levels are counted from the same method's conduction edge in the perfect cell, with its atoms at rest, so a negative one is in the gap and a positive one in the band. A site that has no such form, as one that traps nothing, has no value. A random sample of defects was repeated, across some tens of amorphous oxides of In or Sn with various other cations. From each method's conduction edge, 136 levels lay on average 0.53 eV higher in r²SCAN than in the RPA with G₀W₀'s edge, and 0.38 higher in HSE06 (20 and 14% of G₀W₀'s gap). DD-PBE0's and HISS's differed from the RPA's by 2 and 4% of it (root mean squares), though their gaps are 19 and 23% wider. None of those was a one-electron level, or that of a hydroxyl's own search. Shallow forms may ionise in a larger cell. Nothing that this method gives for defects in this film has been checked against measurements. Against six measured amorphous oxides with Sn or Mg, HSE06's gaps were on average 31% too narrow, and HISS's and DD-PBE0's 12 and 15% off (root mean squares). What follows is of the same method in oxides of In, Ga and Zn alone. We found no measured thermodynamic level or formation energy of this defect in an amorphous film, so those and their trends with composition are unchecked. In crystalline ZnO, r²SCAN makes H on an O site a shallow donor, as is observed. Five of hydrogen's harmonic wavenumbers in crystalline ZnO and In₂O₃ were 5.3% from measured ones in r²SCAN (root mean square, with the stretches' anharmonicity taken out), which just misses our bar of 5%. This defect's two were 8% low and 5% high. HSE06's gap of amorphous InGaZnO₄ is 21% under measured ones, and DD-PBE0's and HISS's are 8 to 9% over."], "members": [{"member": "cell 1, site 107 (In2Mg2)", "note": "Its trapped form is shallow in r²SCAN.", "r²SCAN": 1.16, "HSE06": 0.94, "DD-PBE0": 0.62, "HISS": 0.62, "HSE06, relaxed": 0.9}, {"member": "cell 1, site 78 (In4)", "r²SCAN": 1.12, "HSE06": 0.98, "DD-PBE0": 0.67, "HISS": 0.72, "HSE06, relaxed": 0.96}, {"member": "cell 2, site 110 (InMg3)", "note": "Its trapped form is shallow in r²SCAN.", "r²SCAN": 1.98, "HSE06": 1.83, "DD-PBE0": 1.52, "HISS": 1.56, "HSE06, relaxed": 1.8}, {"member": "cell 2, site 135 (In2Mg)", "r²SCAN": 1.21, "HSE06": 1.05, "DD-PBE0": 0.74, "HISS": 0.79, "HSE06, relaxed": 1.01}, {"member": "cell 3, site 125 (In3Mg)", "note": "Its trapped form is shallow in r²SCAN.", "r²SCAN": 1.14, "HSE06": 0.99, "DD-PBE0": 0.68, "HISS": 0.71, "HSE06, relaxed": 0.96}, {"member": "cell 3, site 134 (In3Mg)", "note": "Its trapped form is shallow in r²SCAN.", "r²SCAN": 1.7, "HSE06": 1.51, "DD-PBE0": 1.2, "HISS": 1.17, "HSE06, relaxed": 1.45}, {"member": "cell 4, site 100 (In3)", "r²SCAN": 0.59, "HSE06": 0.48, "DD-PBE0": 0.16, "HISS": 0.18, "HSE06, relaxed": 0.43}, {"member": "cell 4, site 82 (In3Mg)", "note": "Its trapped form is shallow in r²SCAN.", "r²SCAN": 0.89, "HSE06": 0.73, "DD-PBE0": 0.42, "HISS": 0.41, "HSE06, relaxed": 0.69}, {"member": "cell 5, site 135 (In3Mg)", "note": "Its trapped form is shallow in r²SCAN.", "r²SCAN": 1.21, "HSE06": 1.08, "DD-PBE0": 0.77, "HISS": 0.84, "HSE06, relaxed": 1.05}, {"member": "cell 5, site 78 (In3Mg)", "note": "Its trapped form is shallow in r²SCAN.", "r²SCAN": 0.96, "HSE06": 0.85, "DD-PBE0": 0.54, "HISS": 0.59, "HSE06, relaxed": 0.81}, {"member": "cell 6, site 110 (In3Mg)", "note": "Its trapped form is shallow in r²SCAN.", "r²SCAN": 1.15, "HSE06": 1.02, "DD-PBE0": 0.72, "HISS": 0.78, "HSE06, relaxed": 1.01}, {"member": "cell 6, site 115 (In3Mg)", "r²SCAN": 0.98, "HSE06": 0.77, "DD-PBE0": 0.46, "HISS": 0.4, "HSE06, relaxed": 0.73}], "agreement": {"margin": 0.05, "all methods": {"on_each_member's_sign": {"agree": 12, "disagree": 0}, "on_each_pair's_order": {"agree": 50, "disagree": 0, "too_close_to_tell": 16}}, "HSE06 against r²SCAN": {"on_each_member's_sign": {"agree": 12, "disagree": 0}, "on_each_pair's_order": {"agree": 54, "disagree": 0, "too_close_to_tell": 12}, "mean_difference": -0.155, "mean_absolute_difference_as_percent_of_the_mean_size": 13.2, "mean_absolute_difference_in_changes_between_members_as_percent_of_their_mean_size": 10.7}, "DD-PBE0 against r²SCAN": {"on_each_member's_sign": {"agree": 12, "disagree": 0}, "on_each_pair's_order": {"agree": 53, "disagree": 0, "too_close_to_tell": 13}, "mean_difference": -0.466, "mean_absolute_difference_as_percent_of_the_mean_size": 39.7, "mean_absolute_difference_in_changes_between_members_as_percent_of_their_mean_size": 11.1}, "HISS against r²SCAN": {"on_each_member's_sign": {"agree": 12, "disagree": 0}, "on_each_pair's_order": {"agree": 53, "disagree": 0, "too_close_to_tell": 13}, "mean_difference": -0.443, "mean_absolute_difference_as_percent_of_the_mean_size": 37.8, "mean_absolute_difference_in_changes_between_members_as_percent_of_their_mean_size": 21.2}, "HSE06, relaxed against r²SCAN": {"on_each_member's_sign": {"agree": 12, "disagree": 0}, "on_each_pair's_order": {"agree": 51, "disagree": 0, "too_close_to_tell": 15}, "mean_difference": -0.191, "mean_absolute_difference_as_percent_of_the_mean_size": 16.3, "mean_absolute_difference_in_changes_between_members_as_percent_of_their_mean_size": 12.4}}}, {"quantity": "the level (+1/−1) from the conduction edge once each charge has made the most downhill of its lowest few hops, if any, in eV", "methods_and_checks": ["Plane-wave PAW DFT, in periodic amorphous cells of 52 to 72 metal atoms that a learned potential quenched and r²SCAN relaxed. r²SCAN found the structures, and the hybrids are single points there. DD-PBE0 has 1/ε∞ of exact exchange, and HISS is a double range-separated hybrid. \"HSE06, relaxed\" is no single point, but has each structure converged again in HSE06. At each charge DFT relaxed starting structures about the site, and for a full shell that stayed there a learned potential proposed more. The lowest form at the site was taken, which needn't be the lowest in the cell. Where hops were searched, it then settled, step by step, into any lower minimum that it reaches with its electrons kept, either over less than 0.2 eV or, if that minimum is no hop away, by a way no higher than its lowest hop. Values are for the settled form unless they say otherwise. Only forms with the H on metal were searched, and a hydroxyl beside trapped electrons may lie lower, as one did by 1.1 eV in r²SCAN in a cell of amorphous SnO₂. Further electrons count as the defect's if a metal within 4.2 Å of the H has a good share of them, so their trap may be a new bond beside it. Some starts at −1 moved metals, an O or the H by 1 to 3 Å to make room for one, and how fast such a form arises is unknown. The learned potential followed up only the first round of those starts, and only where that gave a new or lower form. A formation energy has the Fermi level at the conduction edge, counts O from ½O₂ and H from ½H₂ at rest, and has Kumagai and Oba's correction for a charge's images. A level (q/q′) is the Fermi level at which those charges tie. Levels are counted from the same method's conduction edge in the perfect cell, with its atoms at rest, so a negative one is in the gap and a positive one in the band. A site that has no such form, as one that traps nothing, has no value. A random sample of defects was repeated, across some tens of amorphous oxides of In or Sn with various other cations. From each method's conduction edge, 136 levels lay on average 0.53 eV higher in r²SCAN than in the RPA with G₀W₀'s edge, and 0.38 higher in HSE06 (20 and 14% of G₀W₀'s gap). DD-PBE0's and HISS's differed from the RPA's by 2 and 4% of it (root mean squares), though their gaps are 19 and 23% wider. None of those was a one-electron level, or that of a hydroxyl's own search. Shallow forms may ionise in a larger cell. Nothing that this method gives for defects in this film has been checked against measurements. Against six measured amorphous oxides with Sn or Mg, HSE06's gaps were on average 31% too narrow, and HISS's and DD-PBE0's 12 and 15% off (root mean squares). What follows is of the same method in oxides of In, Ga and Zn alone. We found no measured thermodynamic level or formation energy of this defect in an amorphous film, so those and their trends with composition are unchecked. In crystalline ZnO, r²SCAN makes H on an O site a shallow donor, as is observed. Five of hydrogen's harmonic wavenumbers in crystalline ZnO and In₂O₃ were 5.3% from measured ones in r²SCAN (root mean square, with the stretches' anharmonicity taken out), which just misses our bar of 5%. This defect's two were 8% low and 5% high. HSE06's gap of amorphous InGaZnO₄ is 21% under measured ones, and DD-PBE0's and HISS's are 8 to 9% over."], "members": [{"member": "cell 1, site 107 (In2Mg2)", "note": "Its trapped form is shallow in r²SCAN.", "r²SCAN": 1.18, "HSE06": 1.07, "DD-PBE0": 0.75, "HISS": 0.75, "HSE06, relaxed": 1.03}, {"member": "cell 1, site 78 (In4)", "r²SCAN": 1.12, "HSE06": 0.98, "DD-PBE0": 0.67, "HISS": 0.72, "HSE06, relaxed": 0.96}, {"member": "cell 2, site 110 (InMg3)", "note": "Its trapped form is shallow in r²SCAN.", "r²SCAN": 2.04, "HSE06": 1.84, "DD-PBE0": 1.53, "HISS": 1.52}, {"member": "cell 2, site 135 (In2Mg)", "r²SCAN": 1.21, "HSE06": 1.05, "DD-PBE0": 0.74, "HISS": 0.79, "HSE06, relaxed": 1.01}, {"member": "cell 3, site 125 (In3Mg)", "note": "Its trapped form is shallow in r²SCAN.", "r²SCAN": 1.14, "HSE06": 0.99, "DD-PBE0": 0.68, "HISS": 0.71, "HSE06, relaxed": 0.96}, {"member": "cell 3, site 134 (In3Mg)", "note": "Its trapped form is shallow in r²SCAN.", "r²SCAN": 1.7, "HSE06": 1.51, "DD-PBE0": 1.2, "HISS": 1.17, "HSE06, relaxed": 1.45}, {"member": "cell 4, site 100 (In3)", "r²SCAN": 0.66, "HSE06": 0.56, "DD-PBE0": 0.23, "HISS": 0.14, "HSE06, relaxed": 0.51}, {"member": "cell 4, site 82 (In3Mg)", "note": "Its trapped form is shallow in r²SCAN.", "r²SCAN": 0.89, "HSE06": 0.73, "DD-PBE0": 0.42, "HISS": 0.41, "HSE06, relaxed": 0.69}, {"member": "cell 5, site 135 (In3Mg)", "note": "Its trapped form is shallow in r²SCAN.", "r²SCAN": 1.34, "HSE06": 1.28, "DD-PBE0": 0.96, "HISS": 0.96, "HSE06, relaxed": 1.24}, {"member": "cell 5, site 78 (In3Mg)", "note": "Its trapped form is shallow in r²SCAN.", "r²SCAN": 1.28, "HSE06": 1.23, "DD-PBE0": 0.92, "HISS": 0.9, "HSE06, relaxed": 1.2}, {"member": "cell 6, site 110 (In3Mg)", "note": "Its trapped form is shallow in r²SCAN.", "r²SCAN": 1.15, "HSE06": 1.02, "DD-PBE0": 0.72, "HISS": 0.78, "HSE06, relaxed": 1.01}, {"member": "cell 6, site 115 (In3Mg)", "r²SCAN": 1.12, "HSE06": 0.97, "DD-PBE0": 0.64, "HISS": 0.51, "HSE06, relaxed": 0.94}], "agreement": {"margin": 0.05, "all methods": {"on_each_member's_sign": {"agree": 12, "disagree": 0}, "on_each_pair's_order": {"agree": 52, "disagree": 0, "too_close_to_tell": 14}}, "HSE06 against r²SCAN": {"on_each_member's_sign": {"agree": 12, "disagree": 0}, "on_each_pair's_order": {"agree": 55, "disagree": 0, "too_close_to_tell": 11}, "mean_difference": -0.133, "mean_absolute_difference_as_percent_of_the_mean_size": 10.8, "mean_absolute_difference_in_changes_between_members_as_percent_of_their_mean_size": 14.2}, "DD-PBE0 against r²SCAN": {"on_each_member's_sign": {"agree": 12, "disagree": 0}, "on_each_pair's_order": {"agree": 55, "disagree": 0, "too_close_to_tell": 11}, "mean_difference": -0.448, "mean_absolute_difference_as_percent_of_the_mean_size": 36.2, "mean_absolute_difference_in_changes_between_members_as_percent_of_their_mean_size": 13.6}, "HISS against r²SCAN": {"on_each_member's_sign": {"agree": 12, "disagree": 0}, "on_each_pair's_order": {"agree": 55, "disagree": 0, "too_close_to_tell": 11}, "mean_difference": -0.456, "mean_absolute_difference_as_percent_of_the_mean_size": 36.9, "mean_absolute_difference_in_changes_between_members_as_percent_of_their_mean_size": 23.0}, "HSE06, relaxed against r²SCAN": {"on_each_member's_sign": {"agree": 11, "disagree": 0}, "on_each_pair's_order": {"agree": 42, "disagree": 0, "too_close_to_tell": 13}, "mean_difference": -0.163, "mean_absolute_difference_as_percent_of_the_mean_size": 14.0, "mean_absolute_difference_in_changes_between_members_as_percent_of_their_mean_size": 19.7}}}, {"quantity": "the formation energy at charge +1, in eV", "methods_and_checks": ["Plane-wave PAW DFT, in periodic amorphous cells of 52 to 72 metal atoms that a learned potential quenched and r²SCAN relaxed. r²SCAN found the structures, and the hybrids are single points there. DD-PBE0 has 1/ε∞ of exact exchange, and HISS is a double range-separated hybrid. \"HSE06, relaxed\" is no single point, but has each structure converged again in HSE06. At each charge DFT relaxed starting structures about the site, and for a full shell that stayed there a learned potential proposed more. The lowest form at the site was taken, which needn't be the lowest in the cell. Where hops were searched, it then settled, step by step, into any lower minimum that it reaches with its electrons kept, either over less than 0.2 eV or, if that minimum is no hop away, by a way no higher than its lowest hop. Values are for the settled form unless they say otherwise. Only forms with the H on metal were searched, and a hydroxyl beside trapped electrons may lie lower, as one did by 1.1 eV in r²SCAN in a cell of amorphous SnO₂. Further electrons count as the defect's if a metal within 4.2 Å of the H has a good share of them, so their trap may be a new bond beside it. Some starts at −1 moved metals, an O or the H by 1 to 3 Å to make room for one, and how fast such a form arises is unknown. The learned potential followed up only the first round of those starts, and only where that gave a new or lower form. A formation energy has the Fermi level at the conduction edge, counts O from ½O₂ and H from ½H₂ at rest, and has Kumagai and Oba's correction for a charge's images. A level (q/q′) is the Fermi level at which those charges tie. Levels are counted from the same method's conduction edge in the perfect cell, with its atoms at rest, so a negative one is in the gap and a positive one in the band. A site that has no such form, as one that traps nothing, has no value. A random sample of defects was repeated, across some tens of amorphous oxides of In or Sn with various other cations. From each method's conduction edge, 136 levels lay on average 0.53 eV higher in r²SCAN than in the RPA with G₀W₀'s edge, and 0.38 higher in HSE06 (20 and 14% of G₀W₀'s gap). DD-PBE0's and HISS's differed from the RPA's by 2 and 4% of it (root mean squares), though their gaps are 19 and 23% wider. None of those was a one-electron level, or that of a hydroxyl's own search. Shallow forms may ionise in a larger cell. Nothing that this method gives for defects in this film has been checked against measurements. Against six measured amorphous oxides with Sn or Mg, HSE06's gaps were on average 31% too narrow, and HISS's and DD-PBE0's 12 and 15% off (root mean squares). What follows is of the same method in oxides of In, Ga and Zn alone. We found no measured thermodynamic level or formation energy of this defect in an amorphous film, so those and their trends with composition are unchecked. In crystalline ZnO, r²SCAN makes H on an O site a shallow donor, as is observed. Five of hydrogen's harmonic wavenumbers in crystalline ZnO and In₂O₃ were 5.3% from measured ones in r²SCAN (root mean square, with the stretches' anharmonicity taken out), which just misses our bar of 5%. This defect's two were 8% low and 5% high. HSE06's gap of amorphous InGaZnO₄ is 21% under measured ones, and DD-PBE0's and HISS's are 8 to 9% over."], "members": [{"member": "cell 1, site 107 (In2Mg2)", "r²SCAN": 2.76, "HSE06": 2.81, "DD-PBE0": 3.13, "HISS": 3.43, "HSE06, relaxed": 2.85}, {"member": "cell 1, site 78 (In4)", "r²SCAN": 2.94, "HSE06": 2.76, "DD-PBE0": 3.09, "HISS": 3.25, "HSE06, relaxed": 2.78}, {"member": "cell 2, site 110 (InMg3)", "r²SCAN": 2.55, "HSE06": 2.52, "DD-PBE0": 2.84, "HISS": 3.15, "HSE06, relaxed": 2.51}, {"member": "cell 2, site 135 (In2Mg)", "r²SCAN": 2.35, "HSE06": 2.18, "DD-PBE0": 2.5, "HISS": 2.69, "HSE06, relaxed": 2.21}, {"member": "cell 3, site 125 (In3Mg)", "r²SCAN": 2.76, "HSE06": 2.69, "DD-PBE0": 3.02, "HISS": 3.33, "HSE06, relaxed": 2.69}, {"member": "cell 3, site 134 (In3Mg)", "r²SCAN": 2.52, "HSE06": 2.38, "DD-PBE0": 2.7, "HISS": 2.94, "HSE06, relaxed": 2.42}, {"member": "cell 4, site 100 (In3)", "r²SCAN": 2.8, "HSE06": 2.7, "DD-PBE0": 3.03, "HISS": 3.3, "HSE06, relaxed": 2.73}, {"member": "cell 4, site 82 (In3Mg)", "r²SCAN": 3.22, "HSE06": 3.16, "DD-PBE0": 3.48, "HISS": 3.78, "HSE06, relaxed": 3.19}, {"member": "cell 5, site 135 (In3Mg)", "r²SCAN": 2.86, "HSE06": 2.77, "DD-PBE0": 3.1, "HISS": 3.34, "HSE06, relaxed": 2.79}, {"member": "cell 5, site 78 (In3Mg)", "r²SCAN": 3.26, "HSE06": 3.14, "DD-PBE0": 3.47, "HISS": 3.75, "HSE06, relaxed": 3.17}, {"member": "cell 6, site 110 (In3Mg)", "r²SCAN": 2.25, "HSE06": 2.19, "DD-PBE0": 2.51, "HISS": 2.84, "HSE06, relaxed": 2.14}, {"member": "cell 6, site 115 (In3Mg)", "r²SCAN": 2.97, "HSE06": 2.97, "DD-PBE0": 3.3, "HISS": 3.7, "HSE06, relaxed": 3.01}], "agreement": {"margin": 0.05, "all methods": {"on_each_member's_sign": {"agree": 12, "disagree": 0}, "on_each_pair's_order": {"agree": 51, "disagree": 5, "too_close_to_tell": 10}}, "HSE06 against r²SCAN": {"on_each_member's_sign": {"agree": 12, "disagree": 0}, "on_each_pair's_order": {"agree": 56, "disagree": 0, "too_close_to_tell": 10}, "mean_difference": -0.0808, "mean_absolute_difference_as_percent_of_the_mean_size": 3.2, "mean_absolute_difference_in_changes_between_members_as_percent_of_their_mean_size": 21.6}, "DD-PBE0 against r²SCAN": {"on_each_member's_sign": {"agree": 12, "disagree": 0}, "on_each_pair's_order": {"agree": 56, "disagree": 0, "too_close_to_tell": 10}, "mean_difference": 0.244, "mean_absolute_difference_as_percent_of_the_mean_size": 8.8, "mean_absolute_difference_in_changes_between_members_as_percent_of_their_mean_size": 21.2}, "HISS against r²SCAN": {"on_each_member's_sign": {"agree": 12, "disagree": 0}, "on_each_pair's_order": {"agree": 51, "disagree": 5, "too_close_to_tell": 10}, "mean_difference": 0.522, "mean_absolute_difference_as_percent_of_the_mean_size": 18.8, "mean_absolute_difference_in_changes_between_members_as_percent_of_their_mean_size": 39.8}, "HSE06, relaxed against r²SCAN": {"on_each_member's_sign": {"agree": 12, "disagree": 0}, "on_each_pair's_order": {"agree": 56, "disagree": 2, "too_close_to_tell": 8}, "mean_difference": -0.0625, "mean_absolute_difference_as_percent_of_the_mean_size": 3.0, "mean_absolute_difference_in_changes_between_members_as_percent_of_their_mean_size": 21.7}}}, {"quantity": "the formation energy at charge −1, in eV", "methods_and_checks": ["Plane-wave PAW DFT, in periodic amorphous cells of 52 to 72 metal atoms that a learned potential quenched and r²SCAN relaxed. r²SCAN found the structures, and the hybrids are single points there. DD-PBE0 has 1/ε∞ of exact exchange, and HISS is a double range-separated hybrid. \"HSE06, relaxed\" is no single point, but has each structure converged again in HSE06. At each charge DFT relaxed starting structures about the site, and for a full shell that stayed there a learned potential proposed more. The lowest form at the site was taken, which needn't be the lowest in the cell. Where hops were searched, it then settled, step by step, into any lower minimum that it reaches with its electrons kept, either over less than 0.2 eV or, if that minimum is no hop away, by a way no higher than its lowest hop. Values are for the settled form unless they say otherwise. Only forms with the H on metal were searched, and a hydroxyl beside trapped electrons may lie lower, as one did by 1.1 eV in r²SCAN in a cell of amorphous SnO₂. Further electrons count as the defect's if a metal within 4.2 Å of the H has a good share of them, so their trap may be a new bond beside it. Some starts at −1 moved metals, an O or the H by 1 to 3 Å to make room for one, and how fast such a form arises is unknown. The learned potential followed up only the first round of those starts, and only where that gave a new or lower form. A formation energy has the Fermi level at the conduction edge, counts O from ½O₂ and H from ½H₂ at rest, and has Kumagai and Oba's correction for a charge's images. A level (q/q′) is the Fermi level at which those charges tie. Levels are counted from the same method's conduction edge in the perfect cell, with its atoms at rest, so a negative one is in the gap and a positive one in the band. A site that has no such form, as one that traps nothing, has no value. A random sample of defects was repeated, across some tens of amorphous oxides of In or Sn with various other cations. From each method's conduction edge, 136 levels lay on average 0.53 eV higher in r²SCAN than in the RPA with G₀W₀'s edge, and 0.38 higher in HSE06 (20 and 14% of G₀W₀'s gap). DD-PBE0's and HISS's differed from the RPA's by 2 and 4% of it (root mean squares), though their gaps are 19 and 23% wider. None of those was a one-electron level, or that of a hydroxyl's own search. Shallow forms may ionise in a larger cell. Nothing that this method gives for defects in this film has been checked against measurements. Against six measured amorphous oxides with Sn or Mg, HSE06's gaps were on average 31% too narrow, and HISS's and DD-PBE0's 12 and 15% off (root mean squares). What follows is of the same method in oxides of In, Ga and Zn alone. We found no measured thermodynamic level or formation energy of this defect in an amorphous film, so those and their trends with composition are unchecked. In crystalline ZnO, r²SCAN makes H on an O site a shallow donor, as is observed. Five of hydrogen's harmonic wavenumbers in crystalline ZnO and In₂O₃ were 5.3% from measured ones in r²SCAN (root mean square, with the stretches' anharmonicity taken out), which just misses our bar of 5%. This defect's two were 8% low and 5% high. HSE06's gap of amorphous InGaZnO₄ is 21% under measured ones, and DD-PBE0's and HISS's are 8 to 9% over."], "members": [{"member": "cell 1, site 107 (In2Mg2)", "note": "Its trapped form is shallow in r²SCAN.", "r²SCAN": 5.08, "HSE06": 4.68, "DD-PBE0": 4.37, "HISS": 4.67, "HSE06, relaxed": 4.64}, {"member": "cell 1, site 78 (In4)", "r²SCAN": 5.17, "HSE06": 4.73, "DD-PBE0": 4.43, "HISS": 4.69, "HSE06, relaxed": 4.69}, {"member": "cell 2, site 110 (InMg3)", "note": "Its trapped form is shallow in r²SCAN.", "r²SCAN": 6.52, "HSE06": 6.17, "DD-PBE0": 5.88, "HISS": 6.26, "HSE06, relaxed": 6.11}, {"member": "cell 2, site 135 (In2Mg)", "r²SCAN": 4.76, "HSE06": 4.28, "DD-PBE0": 3.99, "HISS": 4.27, "HSE06, relaxed": 4.22}, {"member": "cell 3, site 125 (In3Mg)", "note": "Its trapped form is shallow in r²SCAN.", "r²SCAN": 5.04, "HSE06": 4.68, "DD-PBE0": 4.38, "HISS": 4.76, "HSE06, relaxed": 4.61}, {"member": "cell 3, site 134 (In3Mg)", "note": "Its trapped form is shallow in r²SCAN.", "r²SCAN": 5.92, "HSE06": 5.39, "DD-PBE0": 5.09, "HISS": 5.28, "HSE06, relaxed": 5.32}, {"member": "cell 4, site 100 (In3)", "r²SCAN": 3.98, "HSE06": 3.66, "DD-PBE0": 3.36, "HISS": 3.67, "HSE06, relaxed": 3.59}, {"member": "cell 4, site 82 (In3Mg)", "note": "Its trapped form is shallow in r²SCAN.", "r²SCAN": 5.01, "HSE06": 4.62, "DD-PBE0": 4.32, "HISS": 4.6, "HSE06, relaxed": 4.58}, {"member": "cell 5, site 135 (In3Mg)", "note": "Its trapped form is shallow in r²SCAN.", "r²SCAN": 5.28, "HSE06": 4.93, "DD-PBE0": 4.64, "HISS": 5.03, "HSE06, relaxed": 4.89}, {"member": "cell 5, site 78 (In3Mg)", "note": "Its trapped form is shallow in r²SCAN.", "r²SCAN": 5.18, "HSE06": 4.84, "DD-PBE0": 4.55, "HISS": 4.92, "HSE06, relaxed": 4.79}, {"member": "cell 6, site 110 (In3Mg)", "note": "Its trapped form is shallow in r²SCAN.", "r²SCAN": 4.54, "HSE06": 4.23, "DD-PBE0": 3.94, "HISS": 4.4, "HSE06, relaxed": 4.16}, {"member": "cell 6, site 115 (In3Mg)", "r²SCAN": 4.92, "HSE06": 4.52, "DD-PBE0": 4.21, "HISS": 4.5, "HSE06, relaxed": 4.46}], "agreement": {"margin": 0.05, "all methods": {"on_each_member's_sign": {"agree": 12, "disagree": 0}, "on_each_pair's_order": {"agree": 59, "disagree": 2, "too_close_to_tell": 5}}, "HSE06 against r²SCAN": {"on_each_member's_sign": {"agree": 12, "disagree": 0}, "on_each_pair's_order": {"agree": 60, "disagree": 0, "too_close_to_tell": 6}, "mean_difference": -0.389, "mean_absolute_difference_as_percent_of_the_mean_size": 7.6, "mean_absolute_difference_in_changes_between_members_as_percent_of_their_mean_size": 10.9}, "DD-PBE0 against r²SCAN": {"on_each_member's_sign": {"agree": 12, "disagree": 0}, "on_each_pair's_order": {"agree": 60, "disagree": 0, "too_close_to_tell": 6}, "mean_difference": -0.687, "mean_absolute_difference_as_percent_of_the_mean_size": 13.4, "mean_absolute_difference_in_changes_between_members_as_percent_of_their_mean_size": 11.4}, "HISS against r²SCAN": {"on_each_member's_sign": {"agree": 12, "disagree": 0}, "on_each_pair's_order": {"agree": 60, "disagree": 2, "too_close_to_tell": 4}, "mean_difference": -0.362, "mean_absolute_difference_as_percent_of_the_mean_size": 7.1, "mean_absolute_difference_in_changes_between_members_as_percent_of_their_mean_size": 22.9}, "HSE06, relaxed against r²SCAN": {"on_each_member's_sign": {"agree": 12, "disagree": 0}, "on_each_pair's_order": {"agree": 62, "disagree": 0, "too_close_to_tell": 4}, "mean_difference": -0.445, "mean_absolute_difference_as_percent_of_the_mean_size": 8.7, "mean_absolute_difference_in_changes_between_members_as_percent_of_their_mean_size": 10.6}}}, {"quantity": "the energy of filling the same site's vacancy from H₂, from charge 0 to +1, for each H and with electrons at the conduction edge, in eV", "methods_and_checks": ["Plane-wave PAW DFT, in periodic amorphous cells of 52 to 72 metal atoms that a learned potential quenched and r²SCAN relaxed. r²SCAN found the structures, and the hybrids are single points there. DD-PBE0 has 1/ε∞ of exact exchange, and HISS is a double range-separated hybrid. \"HSE06, relaxed\" is no single point, but has each structure converged again in HSE06. At each charge DFT relaxed starting structures about the site, and for a full shell that stayed there a learned potential proposed more. The lowest form at the site was taken, which needn't be the lowest in the cell. Where hops were searched, it then settled, step by step, into any lower minimum that it reaches with its electrons kept, either over less than 0.2 eV or, if that minimum is no hop away, by a way no higher than its lowest hop. Values are for the settled form unless they say otherwise. Only forms with the H on metal were searched, and a hydroxyl beside trapped electrons may lie lower, as one did by 1.1 eV in r²SCAN in a cell of amorphous SnO₂. Further electrons count as the defect's if a metal within 4.2 Å of the H has a good share of them, so their trap may be a new bond beside it. Some starts at −1 moved metals, an O or the H by 1 to 3 Å to make room for one, and how fast such a form arises is unknown. The learned potential followed up only the first round of those starts, and only where that gave a new or lower form. A formation energy has the Fermi level at the conduction edge, counts O from ½O₂ and H from ½H₂ at rest, and has Kumagai and Oba's correction for a charge's images. A level (q/q′) is the Fermi level at which those charges tie. Levels are counted from the same method's conduction edge in the perfect cell, with its atoms at rest, so a negative one is in the gap and a positive one in the band. A site that has no such form, as one that traps nothing, has no value. A random sample of defects was repeated, across some tens of amorphous oxides of In or Sn with various other cations. From each method's conduction edge, 136 levels lay on average 0.53 eV higher in r²SCAN than in the RPA with G₀W₀'s edge, and 0.38 higher in HSE06 (20 and 14% of G₀W₀'s gap). DD-PBE0's and HISS's differed from the RPA's by 2 and 4% of it (root mean squares), though their gaps are 19 and 23% wider. None of those was a one-electron level, or that of a hydroxyl's own search. Shallow forms may ionise in a larger cell. Nothing that this method gives for defects in this film has been checked against measurements. Against six measured amorphous oxides with Sn or Mg, HSE06's gaps were on average 31% too narrow, and HISS's and DD-PBE0's 12 and 15% off (root mean squares). What follows is of the same method in oxides of In, Ga and Zn alone. We found no measured thermodynamic level or formation energy of this defect in an amorphous film, so those and their trends with composition are unchecked. In crystalline ZnO, r²SCAN makes H on an O site a shallow donor, as is observed. Five of hydrogen's harmonic wavenumbers in crystalline ZnO and In₂O₃ were 5.3% from measured ones in r²SCAN (root mean square, with the stretches' anharmonicity taken out), which just misses our bar of 5%. This defect's two were 8% low and 5% high. HSE06's gap of amorphous InGaZnO₄ is 21% under measured ones, and DD-PBE0's and HISS's are 8 to 9% over."], "members": [{"member": "cell 1, site 107 (In2Mg2)", "r²SCAN": -1.03, "HSE06": -0.76, "DD-PBE0": -0.46, "HISS": -0.55, "HSE06, relaxed": -0.7}, {"member": "cell 3, site 125 (In3Mg)", "note": "The bare vacancy is shallow in r²SCAN.", "r²SCAN": -0.81, "HSE06": -0.71, "DD-PBE0": -0.44, "HISS": -0.7, "HSE06, relaxed": -0.62}, {"member": "cell 3, site 134 (In3Mg)", "note": "The bare vacancy is shallow in r²SCAN.", "r²SCAN": -1.15, "HSE06": -0.99, "DD-PBE0": -0.71, "HISS": -0.9, "HSE06, relaxed": -0.92}, {"member": "cell 4, site 100 (In3)", "note": "The bare vacancy is shallow in r²SCAN.", "r²SCAN": -0.58, "HSE06": -0.45, "DD-PBE0": -0.16, "HISS": -0.38, "HSE06, relaxed": -0.41}, {"member": "cell 4, site 82 (In3Mg)", "note": "The bare vacancy is shallow in r²SCAN.", "r²SCAN": -0.93, "HSE06": -0.8, "DD-PBE0": -0.53, "HISS": -0.77, "HSE06, relaxed": -0.75}, {"member": "cell 5, site 135 (In3Mg)", "r²SCAN": -0.61, "HSE06": -0.42, "DD-PBE0": -0.12, "HISS": -0.29, "HSE06, relaxed": -0.39}, {"member": "cell 5, site 78 (In3Mg)", "r²SCAN": -0.43, "HSE06": -0.35, "DD-PBE0": -0.05, "HISS": -0.31, "HSE06, relaxed": -0.32}, {"member": "cell 6, site 115 (In3Mg)", "r²SCAN": -0.53, "HSE06": -0.4, "DD-PBE0": -0.1, "HISS": -0.3, "HSE06, relaxed": -0.36}], "agreement": {"margin": 0.05, "all methods": {"on_each_member's_sign": {"agree": 7, "disagree": 0, "too_close_to_tell": 1}, "on_each_pair's_order": {"agree": 21, "disagree": 2, "too_close_to_tell": 5}}, "HSE06 against r²SCAN": {"on_each_member's_sign": {"agree": 8, "disagree": 0}, "on_each_pair's_order": {"agree": 22, "disagree": 0, "too_close_to_tell": 6}, "mean_difference": 0.149, "mean_absolute_difference_as_percent_of_the_mean_size": 19.6, "mean_absolute_difference_in_changes_between_members_as_percent_of_their_mean_size": 21.3}, "DD-PBE0 against r²SCAN": {"on_each_member's_sign": {"agree": 7, "disagree": 0, "too_close_to_tell": 1}, "on_each_pair's_order": {"agree": 22, "disagree": 1, "too_close_to_tell": 5}, "mean_difference": 0.438, "mean_absolute_difference_as_percent_of_the_mean_size": 57.7, "mean_absolute_difference_in_changes_between_members_as_percent_of_their_mean_size": 23.7}, "HISS against r²SCAN": {"on_each_member's_sign": {"agree": 8, "disagree": 0}, "on_each_pair's_order": {"agree": 21, "disagree": 2, "too_close_to_tell": 5}, "mean_difference": 0.234, "mean_absolute_difference_as_percent_of_the_mean_size": 30.8, "mean_absolute_difference_in_changes_between_members_as_percent_of_their_mean_size": 44.3}, "HSE06, relaxed against r²SCAN": {"on_each_member's_sign": {"agree": 8, "disagree": 0}, "on_each_pair's_order": {"agree": 23, "disagree": 0, "too_close_to_tell": 5}, "mean_difference": 0.2, "mean_absolute_difference_as_percent_of_the_mean_size": 26.4, "mean_absolute_difference_in_changes_between_members_as_percent_of_their_mean_size": 22.8}}}, {"quantity": "the energy of filling the same site's vacancy from H₂, from charge +2 to +1, for each H and with electrons at the conduction edge, in eV", "methods_and_checks": ["Plane-wave PAW DFT, in periodic amorphous cells of 52 to 72 metal atoms that a learned potential quenched and r²SCAN relaxed. r²SCAN found the structures, and the hybrids are single points there. DD-PBE0 has 1/ε∞ of exact exchange, and HISS is a double range-separated hybrid. \"HSE06, relaxed\" is no single point, but has each structure converged again in HSE06. At each charge DFT relaxed starting structures about the site, and for a full shell that stayed there a learned potential proposed more. The lowest form at the site was taken, which needn't be the lowest in the cell. Where hops were searched, it then settled, step by step, into any lower minimum that it reaches with its electrons kept, either over less than 0.2 eV or, if that minimum is no hop away, by a way no higher than its lowest hop. Values are for the settled form unless they say otherwise. Only forms with the H on metal were searched, and a hydroxyl beside trapped electrons may lie lower, as one did by 1.1 eV in r²SCAN in a cell of amorphous SnO₂. Further electrons count as the defect's if a metal within 4.2 Å of the H has a good share of them, so their trap may be a new bond beside it. Some starts at −1 moved metals, an O or the H by 1 to 3 Å to make room for one, and how fast such a form arises is unknown. The learned potential followed up only the first round of those starts, and only where that gave a new or lower form. A formation energy has the Fermi level at the conduction edge, counts O from ½O₂ and H from ½H₂ at rest, and has Kumagai and Oba's correction for a charge's images. A level (q/q′) is the Fermi level at which those charges tie. Levels are counted from the same method's conduction edge in the perfect cell, with its atoms at rest, so a negative one is in the gap and a positive one in the band. A site that has no such form, as one that traps nothing, has no value. A random sample of defects was repeated, across some tens of amorphous oxides of In or Sn with various other cations. From each method's conduction edge, 136 levels lay on average 0.53 eV higher in r²SCAN than in the RPA with G₀W₀'s edge, and 0.38 higher in HSE06 (20 and 14% of G₀W₀'s gap). DD-PBE0's and HISS's differed from the RPA's by 2 and 4% of it (root mean squares), though their gaps are 19 and 23% wider. None of those was a one-electron level, or that of a hydroxyl's own search. Shallow forms may ionise in a larger cell. Nothing that this method gives for defects in this film has been checked against measurements. Against six measured amorphous oxides with Sn or Mg, HSE06's gaps were on average 31% too narrow, and HISS's and DD-PBE0's 12 and 15% off (root mean squares). What follows is of the same method in oxides of In, Ga and Zn alone. We found no measured thermodynamic level or formation energy of this defect in an amorphous film, so those and their trends with composition are unchecked. In crystalline ZnO, r²SCAN makes H on an O site a shallow donor, as is observed. Five of hydrogen's harmonic wavenumbers in crystalline ZnO and In₂O₃ were 5.3% from measured ones in r²SCAN (root mean square, with the stretches' anharmonicity taken out), which just misses our bar of 5%. This defect's two were 8% low and 5% high. HSE06's gap of amorphous InGaZnO₄ is 21% under measured ones, and DD-PBE0's and HISS's are 8 to 9% over."], "members": [{"member": "cell 1, site 107 (In2Mg2)", "r²SCAN": -0.23, "HSE06": -0.27, "DD-PBE0": -0.6, "HISS": -0.7, "HSE06, relaxed": -0.31}, {"member": "cell 2, site 135 (In2Mg)", "r²SCAN": 0.8, "HSE06": 0.75, "DD-PBE0": 0.42, "HISS": 0.37, "HSE06, relaxed": 0.76}, {"member": "cell 3, site 125 (In3Mg)", "r²SCAN": 0.39, "HSE06": 0.44, "DD-PBE0": 0.12, "HISS": 0.19, "HSE06, relaxed": 0.36}, {"member": "cell 3, site 134 (In3Mg)", "r²SCAN": 0.53, "HSE06": 0.61, "DD-PBE0": 0.29, "HISS": 0.39, "HSE06, relaxed": 0.54}, {"member": "cell 4, site 100 (In3)", "r²SCAN": -0.08, "HSE06": -0.24, "DD-PBE0": -0.57, "HISS": -0.74, "HSE06, relaxed": -0.29}, {"member": "cell 4, site 82 (In3Mg)", "r²SCAN": -0.47, "HSE06": -0.58, "DD-PBE0": -0.91, "HISS": -1.04, "HSE06, relaxed": -0.57}, {"member": "cell 5, site 135 (In3Mg)", "r²SCAN": 0.39, "HSE06": 0.24, "DD-PBE0": -0.1, "HISS": -0.29, "HSE06, relaxed": 0.21}, {"member": "cell 5, site 78 (In3Mg)", "r²SCAN": -0.4, "HSE06": -0.53, "DD-PBE0": -0.86, "HISS": -1.02, "HSE06, relaxed": -0.54}, {"member": "cell 6, site 110 (In3Mg)", "r²SCAN": 0.04, "HSE06": 0.09, "DD-PBE0": -0.24, "HISS": -0.19, "HSE06, relaxed": -0.02}, {"member": "cell 6, site 115 (In3Mg)", "r²SCAN": -0.13, "HSE06": -0.27, "DD-PBE0": -0.6, "HISS": -0.74, "HSE06, relaxed": -0.28}], "agreement": {"margin": 0.05, "all methods": {"on_each_member's_sign": {"agree": 8, "disagree": 2}, "on_each_pair's_order": {"agree": 38, "disagree": 1, "too_close_to_tell": 6}}, "HSE06 against r²SCAN": {"on_each_member's_sign": {"agree": 9, "disagree": 0, "too_close_to_tell": 1}, "on_each_pair's_order": {"agree": 40, "disagree": 0, "too_close_to_tell": 5}, "mean_difference": -0.06, "mean_absolute_difference_as_percent_of_the_mean_size": 27.7, "mean_absolute_difference_in_changes_between_members_as_percent_of_their_mean_size": 21.3}, "DD-PBE0 against r²SCAN": {"on_each_member's_sign": {"agree": 8, "disagree": 1, "too_close_to_tell": 1}, "on_each_pair's_order": {"agree": 40, "disagree": 0, "too_close_to_tell": 5}, "mean_difference": -0.389, "mean_absolute_difference_as_percent_of_the_mean_size": 112.4, "mean_absolute_difference_in_changes_between_members_as_percent_of_their_mean_size": 22.3}, "HISS against r²SCAN": {"on_each_member's_sign": {"agree": 8, "disagree": 1, "too_close_to_tell": 1}, "on_each_pair's_order": {"agree": 38, "disagree": 1, "too_close_to_tell": 6}, "mean_difference": -0.461, "mean_absolute_difference_as_percent_of_the_mean_size": 133.2, "mean_absolute_difference_in_changes_between_members_as_percent_of_their_mean_size": 47.0}, "HSE06, relaxed against r²SCAN": {"on_each_member's_sign": {"agree": 9, "disagree": 0, "too_close_to_tell": 1}, "on_each_pair's_order": {"agree": 40, "disagree": 0, "too_close_to_tell": 5}, "mean_difference": -0.098, "mean_absolute_difference_as_percent_of_the_mean_size": 28.9, "mean_absolute_difference_in_changes_between_members_as_percent_of_their_mean_size": 16.9}}}, {"quantity": "the barrier of the lowest hop found at charge +1 (from H on metal to a hydroxyl), in eV", "methods_and_checks": ["Plane-wave PAW DFT, in periodic amorphous cells of 52 to 72 metal atoms that a learned potential quenched and r²SCAN relaxed. r²SCAN found the structures, and the hybrids are single points there. DD-PBE0 has 1/ε∞ of exact exchange, and HISS is a double range-separated hybrid. \"HSE06, relaxed\" is no single point, but has each structure converged again in HSE06. At each charge DFT relaxed starting structures about the site, and for a full shell that stayed there a learned potential proposed more. The lowest form at the site was taken, which needn't be the lowest in the cell. Where hops were searched, it then settled, step by step, into any lower minimum that it reaches with its electrons kept, either over less than 0.2 eV or, if that minimum is no hop away, by a way no higher than its lowest hop. Values are for the settled form unless they say otherwise. Only forms with the H on metal were searched, and a hydroxyl beside trapped electrons may lie lower, as one did by 1.1 eV in r²SCAN in a cell of amorphous SnO₂. Further electrons count as the defect's if a metal within 4.2 Å of the H has a good share of them, so their trap may be a new bond beside it. Some starts at −1 moved metals, an O or the H by 1 to 3 Å to make room for one, and how fast such a form arises is unknown. The learned potential followed up only the first round of those starts, and only where that gave a new or lower form. A hop moves an O or H by over 1.5 Å to another site, or changes what an H is bonded to. It keeps any trapped electrons at every minimum and saddle on its way, and in r²SCAN has a barrier back of at least 0.15 eV. Its barrier is r²SCAN's highest saddle over the start, with no zero-point energy or correction for images. Where it has several, those within 0.1 eV of that one were tested too, and some lower ones, as where its prefactor is large. Its rate adds the waiting time over any of them that lengthens the wait by a quarter or more in some method. An untested one may still be the slowest. A rate is along that one way, and counts no time in any minimum but the start. A hop's end may fall further. A single hop may be undone, so these aren't the activation energies of diffusion. A hop is a site's lowest of its sort in r²SCAN, even where the defect would sooner ionise. A site has no value where none of that sort was converged, and may have none where its search suggests a lower one, so those that have one needn't be typical. Nor has it one in a method in which the hop is shallow, with a filled level at its start or a counted saddle over the conduction edge or within 0.3 eV of it. A random sample of defects was repeated, across some tens of amorphous oxides of In or Sn with various other cations. Against the RPA at the same structures, 227 barriers differed by 14% of their mean in r²SCAN, 8% in HSE06, 7% in DD-PBE0 and 18% in HISS (root mean squares). On average r²SCAN's were 7% lower, and HISS's 7% higher. The following tests are of the same methods in amorphous In–Ga–Zn oxides, and not in this film. Converged again in cells eight times as large, in r²SCAN at the lower cutoff, 61 barriers moved by 0.10 eV (root mean square; 12% of their mean), and most where the defect rearranges the film widely. Nine more had saddles whose filled level lay over r²SCAN's conduction edge or within 0.3 eV of it, and at least four of those ionised. Even with their electrons kept at the defect, the nine fell by 25% on average (17% in HSE06 at those structures), and two by over 75%. Nothing that this method gives for defects in this film has been checked against measurements. Against six measured amorphous oxides with Sn or Mg, HSE06's gaps were on average 31% too narrow, and HISS's and DD-PBE0's 12 and 15% off (root mean squares). What follows is of the same method in oxides of In, Ga and Zn alone. We found no measured barrier or rate that is known to be this defect's, so these values are unchecked. Models of films' anneals and transistors' drift that were built on like calculations have missed their tests against measurements."], "members": [{"member": "cell 1, site 107 (In2Mg2)", "r²SCAN": 1.28, "HSE06": 1.15, "DD-PBE0": 1.16, "HISS": 1.16, "HSE06, relaxed": 1.14}, {"member": "cell 3, site 125 (In3Mg)", "r²SCAN": 0.91, "HSE06": 0.97, "DD-PBE0": 0.99, "HISS": 1.2, "HSE06, relaxed": 0.93}, {"member": "cell 4, site 100 (In3)", "r²SCAN": 0.97, "HSE06": 1.01, "DD-PBE0": 1.02, "HISS": 1.26, "HSE06, relaxed": 1.02}, {"member": "cell 4, site 82 (In3Mg)", "r²SCAN": 1.31, "HSE06": 1.35, "DD-PBE0": 1.36, "HISS": 1.59, "HSE06, relaxed": 1.35}, {"member": "cell 5, site 135 (In3Mg)", "r²SCAN": 1.21, "HSE06": 1.19, "DD-PBE0": 1.21, "HISS": 1.42, "HSE06, relaxed": 1.2}, {"member": "cell 5, site 78 (In3Mg)", "r²SCAN": 0.98, "HSE06": 1.08, "DD-PBE0": 1.09, "HISS": 1.36, "HSE06, relaxed": 1.08}, {"member": "cell 6, site 115 (In3Mg)", "r²SCAN": 1.08, "HSE06": 1.11, "DD-PBE0": 1.13, "HISS": 1.36, "HSE06, relaxed": 1.1}], "agreement": {"margin": 0.05, "all methods": {"on_each_member's_sign": {"agree": 7, "disagree": 0}, "on_each_pair's_order": {"agree": 12, "disagree": 4, "too_close_to_tell": 5}}, "HSE06 against r²SCAN": {"on_each_member's_sign": {"agree": 7, "disagree": 0}, "on_each_pair's_order": {"agree": 15, "disagree": 0, "too_close_to_tell": 6}, "mean_difference": 0.0171, "mean_absolute_difference_as_percent_of_the_mean_size": 5.4, "mean_absolute_difference_in_changes_between_members_as_percent_of_their_mean_size": 42.0}, "DD-PBE0 against r²SCAN": {"on_each_member's_sign": {"agree": 7, "disagree": 0}, "on_each_pair's_order": {"agree": 15, "disagree": 0, "too_close_to_tell": 6}, "mean_difference": 0.0314, "mean_absolute_difference_as_percent_of_the_mean_size": 5.9, "mean_absolute_difference_in_changes_between_members_as_percent_of_their_mean_size": 41.5}, "HISS against r²SCAN": {"on_each_member's_sign": {"agree": 7, "disagree": 0}, "on_each_pair's_order": {"agree": 13, "disagree": 4, "too_close_to_tell": 4}, "mean_difference": 0.23, "mean_absolute_difference_as_percent_of_the_mean_size": 23.9, "mean_absolute_difference_in_changes_between_members_as_percent_of_their_mean_size": 81.5}, "HSE06, relaxed against r²SCAN": {"on_each_member's_sign": {"agree": 7, "disagree": 0}, "on_each_pair's_order": {"agree": 16, "disagree": 1, "too_close_to_tell": 4}, "mean_difference": 0.0114, "mean_absolute_difference_as_percent_of_the_mean_size": 4.9, "mean_absolute_difference_in_changes_between_members_as_percent_of_their_mean_size": 42.0}}}, {"quantity": "the barrier of the lowest hop found at charge +1 (H moves among the metals), in eV", "methods_and_checks": ["Plane-wave PAW DFT, in periodic amorphous cells of 52 to 72 metal atoms that a learned potential quenched and r²SCAN relaxed. r²SCAN found the structures, and the hybrids are single points there. DD-PBE0 has 1/ε∞ of exact exchange, and HISS is a double range-separated hybrid. \"HSE06, relaxed\" is no single point, but has each structure converged again in HSE06. At each charge DFT relaxed starting structures about the site, and for a full shell that stayed there a learned potential proposed more. The lowest form at the site was taken, which needn't be the lowest in the cell. Where hops were searched, it then settled, step by step, into any lower minimum that it reaches with its electrons kept, either over less than 0.2 eV or, if that minimum is no hop away, by a way no higher than its lowest hop. Values are for the settled form unless they say otherwise. Only forms with the H on metal were searched, and a hydroxyl beside trapped electrons may lie lower, as one did by 1.1 eV in r²SCAN in a cell of amorphous SnO₂. Further electrons count as the defect's if a metal within 4.2 Å of the H has a good share of them, so their trap may be a new bond beside it. Some starts at −1 moved metals, an O or the H by 1 to 3 Å to make room for one, and how fast such a form arises is unknown. The learned potential followed up only the first round of those starts, and only where that gave a new or lower form. A hop moves an O or H by over 1.5 Å to another site, or changes what an H is bonded to. It keeps any trapped electrons at every minimum and saddle on its way, and in r²SCAN has a barrier back of at least 0.15 eV. Its barrier is r²SCAN's highest saddle over the start, with no zero-point energy or correction for images. Where it has several, those within 0.1 eV of that one were tested too, and some lower ones, as where its prefactor is large. Its rate adds the waiting time over any of them that lengthens the wait by a quarter or more in some method. An untested one may still be the slowest. A rate is along that one way, and counts no time in any minimum but the start. A hop's end may fall further. A single hop may be undone, so these aren't the activation energies of diffusion. A hop is a site's lowest of its sort in r²SCAN, even where the defect would sooner ionise. A site has no value where none of that sort was converged, and may have none where its search suggests a lower one, so those that have one needn't be typical. Nor has it one in a method in which the hop is shallow, with a filled level at its start or a counted saddle over the conduction edge or within 0.3 eV of it. A random sample of defects was repeated, across some tens of amorphous oxides of In or Sn with various other cations. Against the RPA at the same structures, 227 barriers differed by 14% of their mean in r²SCAN, 8% in HSE06, 7% in DD-PBE0 and 18% in HISS (root mean squares). On average r²SCAN's were 7% lower, and HISS's 7% higher. The following tests are of the same methods in amorphous In–Ga–Zn oxides, and not in this film. Converged again in cells eight times as large, in r²SCAN at the lower cutoff, 61 barriers moved by 0.10 eV (root mean square; 12% of their mean), and most where the defect rearranges the film widely. Nine more had saddles whose filled level lay over r²SCAN's conduction edge or within 0.3 eV of it, and at least four of those ionised. Even with their electrons kept at the defect, the nine fell by 25% on average (17% in HSE06 at those structures), and two by over 75%. Nothing that this method gives for defects in this film has been checked against measurements. Against six measured amorphous oxides with Sn or Mg, HSE06's gaps were on average 31% too narrow, and HISS's and DD-PBE0's 12 and 15% off (root mean squares). What follows is of the same method in oxides of In, Ga and Zn alone. We found no measured barrier or rate that is known to be this defect's, so these values are unchecked. Models of films' anneals and transistors' drift that were built on like calculations have missed their tests against measurements."], "members": [{"member": "cell 1, site 78 (In4)", "note": "In r²SCAN it would probably ionise first.", "r²SCAN": 1.31, "HSE06": 1.32, "DD-PBE0": 1.32, "HISS": 1.41, "HSE06, relaxed": 1.32}, {"member": "cell 2, site 110 (InMg3)", "note": "In r²SCAN it would probably ionise first.", "r²SCAN": 0.94, "HSE06": 1.08, "DD-PBE0": 1.09, "HISS": 1.3, "HSE06, relaxed": 1.07}, {"member": "cell 2, site 135 (In2Mg)", "r²SCAN": 0.4, "HSE06": 0.41, "DD-PBE0": 0.41, "HISS": 0.42, "HSE06, relaxed": 0.41}, {"member": "cell 3, site 125 (In3Mg)", "r²SCAN": 1.9, "HSE06": 1.8, "DD-PBE0": 1.81, "HISS": 1.86, "HSE06, relaxed": 1.81}, {"member": "cell 3, site 134 (In3Mg)", "note": "In r²SCAN it would probably ionise first.", "r²SCAN": 1.77, "HSE06": 1.64, "DD-PBE0": 1.65, "HISS": 1.59, "HSE06, relaxed": 1.66}, {"member": "cell 5, site 135 (In3Mg)", "r²SCAN": 1.68, "HSE06": 1.63, "DD-PBE0": 1.63, "HISS": 1.68, "HSE06, relaxed": 1.63}, {"member": "cell 6, site 110 (In3Mg)", "r²SCAN": 0.63, "HSE06": 0.64, "DD-PBE0": 0.63, "HISS": 0.65, "HSE06, relaxed": 0.64}], "agreement": {"margin": 0.05, "all methods": {"on_each_member's_sign": {"agree": 7, "disagree": 0}, "on_each_pair's_order": {"agree": 20, "disagree": 1}}, "HSE06 against r²SCAN": {"on_each_member's_sign": {"agree": 7, "disagree": 0}, "on_each_pair's_order": {"agree": 20, "disagree": 0, "too_close_to_tell": 1}, "mean_difference": -0.0157, "mean_absolute_difference_as_percent_of_the_mean_size": 5.2, "mean_absolute_difference_in_changes_between_members_as_percent_of_their_mean_size": 14.5}, "DD-PBE0 against r²SCAN": {"on_each_member's_sign": {"agree": 7, "disagree": 0}, "on_each_pair's_order": {"agree": 20, "disagree": 0, "too_close_to_tell": 1}, "mean_difference": -0.0129, "mean_absolute_difference_as_percent_of_the_mean_size": 5.0, "mean_absolute_difference_in_changes_between_members_as_percent_of_their_mean_size": 14.2}, "HISS against r²SCAN": {"on_each_member's_sign": {"agree": 7, "disagree": 0}, "on_each_pair's_order": {"agree": 20, "disagree": 1}, "mean_difference": 0.04, "mean_absolute_difference_as_percent_of_the_mean_size": 8.3, "mean_absolute_difference_in_changes_between_members_as_percent_of_their_mean_size": 25.5}, "HSE06, relaxed against r²SCAN": {"on_each_member's_sign": {"agree": 7, "disagree": 0}, "on_each_pair's_order": {"agree": 20, "disagree": 0, "too_close_to_tell": 1}, "mean_difference": -0.0129, "mean_absolute_difference_as_percent_of_the_mean_size": 4.8, "mean_absolute_difference_in_changes_between_members_as_percent_of_their_mean_size": 13.0}}}]}